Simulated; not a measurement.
{"formula": "HfZrMnRh", "space_group": "P4mm", "property": "Bader charges", "method": {"name": "r²SCAN, with Bader's analysis of the density", "program": "our DFT code", "known_error": "In our tests on over 100 crystals, our DFT code's and VASP's mean charges of an element differed by 0.01 e in the median, and by about 0.3 e at most, in perchlorates, where our DFT code's match a calculation with all the electrons."}, "notes": ["A Bader charge is not an oxidation state: in a salt it's usually smaller, and in an alloy it also counts how the atoms share the space.", "Our own script averages the atoms' charges, and gives any maximum of the density on a bond between two like atoms of a non-metal or metalloid to those atoms.", "Electrons between the atoms, as in an electride, count as an atom's unless the density has a maximum there.", "The values leave out spin–orbit coupling."], "values": {"mean_charges_e": {"Hf": 1.36, "Zr": 1.36, "Mn": -1.16, "Rh": -1.56}, "mean_basin_volumes_Å3": {"Hf": 13.8, "Zr": 13.8, "Mn": 17.2, "Rh": 21.2}}, "structure": {"cell": {"a": 3.206, "c": 6.424}, "sites": [["Hf", "1a", 0, 0, 0], ["Zr", "1a", 0, 0, 0.477], ["Mn", "1b", 0.5, 0.5, 0.2372], ["Rh", "1b", 0.5, 0.5, 0.7426]], "relaxed_in": "r²SCAN", "starting_structure": "a calculated one from the Alexandria database"}, "ground_state": {"method": "r²SCAN", "program": "our DFT code", "energy_above_hull_meV_per_atom": 50, "magnetic_order": "none"}, "run_times": {"this_property": ["Our DFT code, r²SCAN single point with Bader charges (4 atoms, 3,150 k-points): 35 s on 4 vCPUs (AMD EPYC)."]}}